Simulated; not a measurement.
{"formula": "MgMoO4", "space_group": "P2/c", "property": "the electronic and static permittivities, Born charges and optical vibrations at Γ", "method": {"name": "the dielectric response, starting from the crystal as relaxed in r²SCAN+D3", "program": "our DFT code", "run_in": "r²SCAN+D3", "as_run": ["Our DFT code calculated the response to a field and the vibrations at Γ by perturbation theory in r²SCAN+D3, for the relaxed crystal."], "by_quantity": ["birefringence: r²SCAN+D3, of the electrons alone, at long wavelengths; in size", "refractive index: r²SCAN+D3, of the electrons alone, at long wavelengths"], "in_general": "Perturbation theory gives the electronic permittivity and, except in most magnets, the Born charges. Where it can't take the ground state's functional, another stands in. Harmonic vibrations give the ions' part. Against measurements, r²SCAN's electronic permittivity was typically 5% off (HSE06's 2%), at worst 31% high or 66% low, and the top frequency 3%. Across 120 crystals, r²SCAN's static permittivity was typically 4% off below 20, and 21% above. Our DFT code gives the electrons' response and force constants. A repeat uses VASP. Our own scripts take slopes where runs give only forces or Berry phases, impose symmetry and sum rules, find the modes, and apply Gonze and Lee's formulas.", "caveats": ["This is the dense wolframite form. The usual form is in C2/m, and is calculated apart."]}, "notes": ["Our DFT code calculated the response to a field and the vibrations at Γ by perturbation theory in r²SCAN+D3, for the relaxed crystal."], "values": {"electronic_permittivity": 4.51, "static_permittivity": 14.2, "refractive_index": 2.123, "birefringence": 0.261, "lowest_optical_vibration_at_Γ_in_cm⁻¹": 114, "highest_vibration_at_Γ_without_the_longitudinal_shift_in_cm⁻¹": 909, "highest_vibration_at_Γ_with_the_longitudinal_shift_in_cm⁻¹": 929}, "structure": {"cell": {"a": 4.674, "b": 5.676, "c": 4.872, "beta": 89.92}, "sites": [["Mg", "2e", 0, 0.1763, 0.25], ["Mo", "2f", 0.5, 0.6897, 0.25], ["O", "4g", 0.2435, 0.1206, 0.5971], ["O", "4g", 0.2827, 0.3935, 0.0596]], "relaxed_in": "r²SCAN+D3", "starting_structure": "a calculated one from the Materials Cloud three-dimensional crystals database, as copied in the data set Massive Atomic Diversity"}, "notes_on_the_results": {"notes": ["Electronic permittivity ε∞, with the ions held: 4.31 along b, and from 4.05 to 5.17 in the plane of a and c, with a mean of 4.51. Well below the gap and above the vibrations, the mean gives a refractive index of 2.123, and the birefringence is 0.261.", "Born charges in e, as means over directions: Mg +2.69 (principal values +2.39, +2.47 and +3.21), Mo +5.61 (principal values +4.26, +5.33 and +7.24), O1 −2.00 (principal values −3.76, −1.24 and −0.99), O2 −2.15 (principal values −3.74, −1.78 and −0.94).", "Static permittivity, with the ions free and the cell held: 11.1 along b, and from 12.0 to 19.6 in the plane of a and c, with a mean of 14.2. Of the 9.72 that the ions add to the mean, 2.80 comes from the vibration at 246 cm⁻¹ (kinetic energy 76% O and 22% Mo), 1.21 from that at 587 cm⁻¹ (82% O and 18% Mo) and 0.90 from that at 371 cm⁻¹ (64% Mg and 30% O). The lowest vibration that adds 0.1 or more is at 186 cm⁻¹ (76% O and 21% Mg), and adds 0.79. The polar vibrations' mean frequency, weighted by what each adds and taken over inverse squares, is 295 cm⁻¹.", "Optical vibrations at Γ, without the longitudinal shift, run from 114 to 909 cm⁻¹, and number 33. The lowest one's kinetic energy is 79% Mo and 16% O, and the highest one's 92% O. With the field that a long polar wave brings, the highest frequency in any direction is 929 cm⁻¹, and that vibration's kinetic energy is 79% O and 19% Mo."]}, "run_times": {"this_calculation": ["Our DFT code, r²SCAN+D3 DFPT Γ-point phonons, permittivity and Born charges with their ground state (12 atoms, 108 k-points, further k-points of its own for the field's response): 31 s on 16 vCPUs (AMD EPYC)."]}}